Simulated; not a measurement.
{"formula": "Na4Zn2GeSi", "space_group": "Amm2", "property": "band gap", "method": {"name": "HSE06, without phonons or spin–orbit coupling", "program": "dft", "known_error": "In our tests HSE06 closed several narrow gaps, of up to 0.3 eV, and an optical one of 0.75 eV. A zero can also be false where the real crystal has a lower symmetry."}, "caution": "The crystal's structure or ground state is in some doubt; see the notes after the results.", "structure": {"cell": {"a": 5.423, "b": 9.13, "c": 7.352}, "sites": [["Na", "4d", 0, 0.1739, 0], ["Na", "4e", 0.5, 0.1739, 0.2834], ["Zn", "4c", 0.2507, 0, 0.6443], ["Ge", "2a", 0, 0, 0.3752], ["Si", "2b", 0.5, 0, 0.9059]], "relaxed_in": "r²SCAN", "starting_structure": "a calculated one from the Open Quantum Materials Database"}, "values": {"band_gap_eV": 0.0}, "ground_state": {"method": "r²SCAN", "program": "dft", "energy_above_hull_meV_per_atom": 0, "band_gap_eV": 0.0, "magnetic_order": "none"}, "notes_on_the_results": {"notes": ["The valence and conduction bands overlap, by at least 0.07 eV.", "The remaining notes are on the crystal's structure and ground state.", "The ground state's bands, in r²SCAN, touch or overlap only slightly, and that functional can close a real gap."]}, "run_times": {"this_property": ["HSE06 single point with band energies (8 atoms, 105 k-points, bands at 7 k-points): 21 s on 16 vCPUs (AMD EPYC)."]}}